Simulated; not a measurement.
{"formula": "KTlPdBr4", "space_group": "Pmmm", "property": "electric field gradients and quadrupole couplings", "method": {"name": "r²SCAN+rVV10", "program": "dft", "known_error": "In our tests on 74 crystals, 83 quadrupole couplings of various elements lay typically 10% from the measured ones, and within 25% four times in five, though small ones can be far off."}, "notes": ["The gradients are for atoms at rest. Vzz is the tensor's principal value of largest size. A coupling is the size of eQVzz/h, for the isotope's tabulated quadrupole moment Q (Stone, IAEA, INDC(NDS)-0833, 2021).", "Spin–orbit coupling is left out, which can move the gradients at and beside Tl. In our tests it moved some heavy elements' by next to nothing, and Bi's in Bi₂Se₃ by over half.", "We haven't compared a gradient at Tl with measurement, so the known error doesn't cover it.", "The remaining notes are on the crystal's structure and ground state.", "In our tests on compounds of Rh, Ir, Pd, Pt or Au with oxygen or a halogen, the gap in r²SCAN+rVV10 was typically 30 to 50% narrower than HSE06's, which may itself be too wide."], "caution": "Some of these results are doubtful; see the notes after them.", "structure": {"cell": {"a": 4.232, "b": 7.354, "c": 7.422}, "sites": [["K", "1a", 0, 0, 0], ["Tl", "1g", 0, 0.5, 0.5], ["Pd", "1f", 0.5, 0.5, 0], ["Br", "4v", 0.5, 0.2631, 0.233]], "relaxed_in": "r²SCAN+rVV10", "starting_structure": "a calculated one from the Open Quantum Materials Database"}, "values": {"sites": {"K": {"Vzz_1e21_V_per_m2": 0.35, "asymmetry": 0.77, "isotope": "39K", "quadrupole_coupling_size_MHz": 0.509, "highest_NQR_line_MHz": 0.278}, "Tl": {"Vzz_1e21_V_per_m2": -2.89, "asymmetry": 0.89}, "Pd": {"Vzz_1e21_V_per_m2": null}, "Br": {"Vzz_1e21_V_per_m2": 34.6, "asymmetry": 0.09, "Vzz_axis": "towards a neighbouring Pd", "isotope": "79Br", "quadrupole_coupling_size_MHz": 258, "highest_NQR_line_MHz": 129}}}, "ground_state": {"method": "r²SCAN+rVV10", "program": "dft", "energy_above_hull_meV_per_atom": 7, "magnetic_order": "none"}, "notes_on_the_results": {"notes": ["In 10²¹ V/m², Vzz comes out as −18.5 (asymmetry 0.01) at Pd. That isn't given as a value, since it's what is left of large parts that cancel, on which our codes have disagreed.", "Among the atoms of Br, Vzz lies along 2 different directions.", "By Löwdin's projections, Br's p orbital along the axis of Vzz holds 1.61 electrons, and the two across it 1.90 each on average. These counts move charge from anions to cations, so they compare only between sites with like neighbours, and to about 0.03 electron. In our tests such counts followed large changes of a gradient, but not always those of about 10%.", "Where the asymmetry is near 1, Vzz's sign and axis say little."]}, "run_times": {"this_property": ["r²SCAN+rVV10 single point with electric field gradients (7 atoms, 160 k-points): 14 s on 4 vCPUs (Intel Xeon).", "r²SCAN+rVV10 single point (7 atoms, 160 k-points): 19 s on 4 vCPUs (Intel Xeon).", "Together these used 2.2 vCPU-minutes."]}}